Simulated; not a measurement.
{"formula": "Fe3Sn2", "space_group": "R-3m", "property": "relaxed structure and ground state", "method": {"name": "r²SCAN0", "program": "dft", "in_general": "The crystal is relaxed with density functional theory in a plane-wave PAW code, using r²SCAN0, a hybrid of r²SCAN with a quarter of exact exchange, with spin. DFT starts from a learned potential's guess (PET-MAD or PET-OMat) where that lies near the starting structure, and from the starting structure too where the guess goes far. A few collinear magnetic orders are tried wherever a moment survives, and the relaxation keeps the starting symmetry unless such an order lowers it. All this is at 0 K, for perfectly ordered crystals, without zero-point energy, spin–orbit coupling, a Hubbard U or long-range dispersion forces. Here r²SCAN relaxes each crystal first and searches its magnetic orders. r²SCAN0 then relaxes it again on a coarser k-mesh, and its energy is corrected to the usual mesh by the change that r²SCAN shows between the two. In HSE06, where we tested it, that leaves an error of about 2 meV per atom in an insulator, and up to 20 in a metal. Where both functionals give a crystal no moments and a gap of over 0.15 eV, and r²SCAN shows that the coarser mesh displaces its structure, that is corrected in the same way.", "caveats": ["In a magnetic alloy or element, r²SCAN0 has several states of the d orbitals, and one of lower symmetry may lie below this one. In our tests in HSE06 one did in four of eight such metals, by 0.04 to 0.21 eV per atom. Opposed spins can themselves lower the symmetry and reach such a state, so the difference between the two orders may be off by as much."]}, "notes": ["In a magnetic alloy or element, r²SCAN0 has several states of the d orbitals, and one of lower symmetry may lie below this one. In our tests in HSE06 one did in four of eight such metals, by 0.04 to 0.21 eV per atom. Opposed spins can themselves lower the symmetry and reach such a state, so the difference between the two orders may be off by as much.", "r²SCAN0 began from r²SCAN's result, and ran on a coarser k-mesh. Its energy is corrected to the usual mesh by the change that r²SCAN shows between the two, which in a metal leaves it uncertain by 5 to 20 meV per atom."], "values": {"volume_Å3_per_atom": 17.42, "density_g_per_cm3": 7.72, "formation_energy_eV_per_atom": 0.021, "band_gap_eV": 0.0, "magnetic_order": "ferromagnetic", "net_spin_moment_μB_per_formula_unit": 8.6, "largest_atomic_spin_moment_μB": 3.13}, "structure": {"cell": {"a": 5.405, "c": 20.66}, "sites": [["Fe", "18h", 0.1615, 0.8385, 0.4444], ["Sn", "6c", 0, 0, 0.1051], ["Sn", "6c", 0, 0, 0.3312]], "relaxed_in": "r²SCAN0", "starting_structure": "a calculated one from the Materials Project", "before_relaxation": {"space_group": "R-3m", "cell": {"a": 5.327, "c": 20.003}, "sites": [["Fe", "18h", 0.1595, 0.8405, 0.4469], ["Sn", "6c", 0, 0, 0.1046], ["Sn", "6c", 0, 0, 0.3303]]}}, "notes_on_the_results": {"notes": ["Relaxed Fe₃Sn₂: space group R-3m, 10 atoms in the primitive cell, 17.42 Å³ per atom, 7.72 g/cm³", "Neighbours: Fe has 6 Fe (2 at 2.62, 2 at 2.75 and 2 at 2.79 Å) and 5 Sn at 2.71 to 2.91 Å. Sn1 has 9 Fe (6 at 2.71 and 3 at 2.91 Å). Sn2 has 6 Fe (3 at 2.77 and 3 at 2.79 Å) and 3 Sn at 3.12 Å.", "Formation energy: 0.021 eV per atom, from ferromagnetic bcc Fe (space group Im-3m) and grey Sn (space group Fd-3m).", "Magnetism: undecided, since r²SCAN0 can't rank its best parallel and opposed orders. The results here are for the one that is ferromagnetic, with a net moment of 8.60 μB per formula unit (μ₀M = 1.151 T). The moments within atomic spheres, whose radii are about 0.4 of each atom's shortest bond and so grow with it, are Fe 3.13, Sn1 −0.14, Sn2 −0.07 μB. r²SCAN searched the magnetic orders from 11 collinear starts, and its best with opposed spins was then relaxed in r²SCAN0 too. In r²SCAN0 that lies 24 meV per Fe above parallel spins, give or take 33 on these k-meshes, which is too little to rank them. In r²SCAN itself, the best order with opposed spins lies 9.8 meV per Fe above parallel spins.", "r²SCAN had relaxed the crystal to 16.42 Å³ per atom.", "Band gap (r²SCAN0): none, so it is a metal."]}, "run_times": {"this_calculation": ["r²SCAN single point, 18 runs: from 7 s (10 atoms, 256 k-points, spin-polarised, light settings) to 76 s (10 atoms, 784 k-points, spin-polarised) on 4 vCPUs, summing to 8.5 min.", "r²SCAN single point, 2 runs (spin-polarised): 16 s (10 atoms, 675 k-points) and 29 s (20 atoms, 338 k-points) on 16 vCPUs (Intel Xeon).", "r²SCAN relaxation, 5 runs (spin-polarised): from 25 s (20 atoms, 121 k-points, 6 steps) to 3.2 min (10 atoms, 245 k-points, 6 steps) on 4 vCPUs, summing to 6.0 min.", "r²SCAN relaxation (20 atoms, 120 k-points, spin-polarised, 8 steps): 58 s on 16 vCPUs (Intel Xeon).", "r²SCAN0 single point, 2 runs (10 atoms, 98 k-points, spin-polarised): 6.5 to 15 min each on 16 vCPUs (Intel Xeon).", "r²SCAN0 single point, 2 runs (20 atoms, 49 k-points, spin-polarised): 12 to 18 min each on 32 vCPUs (Intel Xeon).", "r²SCAN0 relaxation (10 atoms, 98 k-points, spin-polarised, 6 steps): 13 min on 16 vCPUs (AMD EPYC).", "r²SCAN0 relaxation (20 atoms, 49 k-points, spin-polarised, 8 steps): 35 min on 32 vCPUs (Intel Xeon).", "Together these used 45 vCPU-hours."]}}